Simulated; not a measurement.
{"formula": "Sc2WO6", "space_group": "P321", "property": "large polarons", "method": {"name": "r²SCAN, by Fröhlich's model and Feynman's solution of it, from the band masses, the Born charges and the vibrations at Γ", "program": "dft", "known_error": "In our tests on six simple semiconductors and halides, the electrons' coupling lay within 20% of the value that follows from measurements in five (listed by Devreese, arXiv:cond-mat/0004497) and was half of it in CuCl (whose measured phonon we took from memory), and holes, edges of d or f bands and compounds of Pb, Bi or Po weren't tested."}, "notes": ["Spin–orbit coupling is left out. Where an edge is made of the levels of W, other than s levels, it can change that carrier's mass severalfold, and the other values change with the mass.", "Masses are in electron masses, at the polar phonons' energy from each band edge, and α is the Fröhlich coupling. The model leaves out short-range forces, which can trap a carrier whatever its α.", "Here k is in the reciprocal vectors of the cell that is given.", "The remaining notes are on the crystal's structure and ground state.", "In a wide-gap oxide of Ti, V, Nb, Ta, Mo or W, the gap in r²SCAN is typically 0 to 15% below the measured edge of absorption, by our tests."], "caution": "Some of these results are doubtful; see the notes after them.", "structure": {"cell": {"a": 8.737, "c": 4.773}, "sites": [["Sc", "3e", 0.3665, 0, 0], ["Sc", "3f", 0.7027, 0, 0.5], ["W", "1a", 0, 0, 0], ["W", "2d", "1/3", "2/3", 0.4995], ["O", "6g", 0.0891, 0.2094, 0.2226], ["O", "6g", 0.1245, 0.5805, 0.2746], ["O", "6g", 0.2229, 0.4568, 0.7248]], "relaxed_in": "r²SCAN", "starting_structure": "a guess, made by putting other elements into another crystal's structure, and relaxing or resizing it with learned potentials"}, "values": {"electron_frohlich_coupling": 3.17, "electron_polaron_binding_meV": 276, "electron_polaron_mass_m_e": 4.9, "hole_frohlich_coupling": null, "hole_polaron_binding_meV": null, "hole_polaron_mass_m_e": null, "mean_longitudinal_polar_phonon_meV": 83}, "ground_state": {"method": "r²SCAN", "program": "dft", "energy_above_hull_meV_per_atom": 0, "magnetic_order": "none"}, "notes_on_the_results": {"notes": ["ε∞ is 4.89 and ε₀ is 27.9, and 1/ε∞ − 1/ε₀, as a mean over directions, is 0.168. The longitudinal polar modes that screen most lie between 58 and 97 meV.", "Electrons, at Γ: the conductivity mass is 2.4, and α uses ⟨√m⟩² = 2.1. Summed over the polar modes, α is 3.17, and with a mean phonon of 83 meV the length √(ħ/2mω) is 4.7 Å. The polaron is bound by 276 meV, and its mass is 4.9. So heavy a carrier, with so short a length, may really be a small polaron, which this model doesn't describe.", "Holes, at a point near k = (0.02, 0, 0.48): the conductivity mass is 7.6, and α uses ⟨√m⟩² = 5.6, over 2 bands. Summed over the polar modes, α is 5.18, and with a mean phonon of 83 meV the length √(ħ/2mω) is 2.8 Å. The polaron is bound by 467 meV, and its mass is 33. The bands' mixing, which is left out, would make the polaron heavier. By direction and band, the masses run from about 1.1 to 16 or more, so one mass stands for them only roughly. The polaron's binding and mass are unsure, and α is rough, since the length is too short for a model that treats the crystal as a continuum. Many carriers would lie further from the edge than the band was followed, so the conductivity mass and the polaron's mass are rough. None of these numbers for the holes counts as a value, since in r²SCAN another valley at M, or a flat stretch of the band, lies within 0.05 eV of their edge, and the model leaves that out.", "Each band within 0.12 eV of an edge is calculated out to 0.4 Å⁻¹ from it, and interpolated smoothly between the calculated directions. The conductivity mass is from the carriers' mean squared speed in those bands, by Boltzmann's weights. Their kT is set to two fifths of the phonons' energy, so that a parabolic band's current would be carried at that energy.", "For the coupling and the range of masses, a band is taken as a parabola in each direction, which understates α and the polaron's mass where it flattens further out. Where it doesn't reach the phonons' energy, the parabola is fitted where it comes nearest to that, and is rough. In the coupling, a split-off band counts by its Boltzmann factor at 300 K, or is left out if it's over 0.04 eV away and flat in some direction. A polaron's mass is the conductivity mass times the factor that Feynman's whole solution gives for the ellipsoid that best fits its band."]}, "run_times": {"this_property": ["r²SCAN DFPT Γ-point phonons, permittivity and Born charges with their ground state (27 atoms, 36 k-points, further k-points of its own for the field's response): 2.0 min on 16 vCPUs (AMD EPYC).", "r²SCAN single point with band energies, 4 runs (27 atoms, 36 k-points): from 12 s (bands at 25 k-points) to 56 s (bands at 197 k-points) on 16 vCPUs (AMD EPYC), summing to 1.7 min.", "r²SCAN single point with band energies (27 atoms, 36 k-points, bands at 1 k-point): 18 s on 4 vCPUs (AMD EPYC).", "Together these used 60 vCPU-minutes."]}}